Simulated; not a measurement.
{"fragment": "H2", "formula": "H2", "covered_by": "O*, 10 in the cell, or 9.9 a nm²", "face": "Rh(111)", "about": "Part of a network of reactions for the thermal atomic layer deposition of Rh on itself. The slab was cut from the crystal at rev-vdW-DF2's lattice (a = 3.811 Å), and is 6.6 Å thick, with its lowest 50% of atoms held. In rev-vdW-DF2's tests of this slab with Cl, CO and an adatom, a finer k-mesh than the energies' moved an energy of adsorption by up to 0.01 eV (0.6%), a wider cell (where the site was the same) by 0.04 eV (2.1%), and more held layers by 0.06 eV (3.0%), where the percentages are of those energies' mean size. The clean slab has no moment in rev-vdW-DF2, but r²SCAN+rVV10 has a magnetic state that is 3 meV an atom lower, which isn't used.", "method": "Plane-wave PAW DFT in our DFT code. rev-vdW-DF2 made the structures and vibrations, from starts that learned potentials proposed, and r²SCAN+rVV10, optB88-vdW and RPBE are single points on those structures. optB88-vdW is close kin to rev-vdW-DF2, so their agreement shows little. RPBE has no dispersion, so it binds large fragments too weakly, to the slab and to each other. A star marks what is adsorbed. Energies are electronic, with no zero-point energy unless they say so. PET-MAD ran with D3 dispersion. The slab is Rh64, with its lowest 32 atoms held, in a cell of 1.01 nm² by 22.5 Å, with a dipole correction. Its k-mesh is 2×2 shifted for structures and 3×3 shifted for energies, which are extrapolated from a Gaussian smearing of 0.2 eV. Each energy had a search for lower electronic states. rev-vdW-DF2's also tested for a magnet, and the other methods have spin only where it found one. In a bond or a structure the slab's atoms are marked (s) and the layer's (l), and z is from the slab's highest atom under the layer alone. Atoms count as bonded within 1.22 times the sum of their covalent radii plus 0.1 Å, and hollows of different stacking aren't told apart. Wavenumbers are with the slab held still, so by the reduced mass the stretch of a bond to one of its atoms is too low, by up to about half where that atom is much the lighter. The layer is held still too, so the stretch of a heavy atom's bond to one of its light atoms can be several times too low. The layer's copies are spectators, and whatever the equation names is added to them. Every structure has that same count, which stay whole on the slab but are arranged anew, and its energy is taken against the layer alone, as its own search arranged it, which needn't be the lowest way. What is added can squeeze the spectators into the rest of a small cell, which can cost more than on a wide face at this coverage. Only a metal atom that is added, bare or in a complex, may bond to spectators, and not if one of its ligands is their like. Any other bond to one counts as another species, and so as another step. Whether such a layer would form, or last at a process's temperature, isn't tested here.", "the_layer_alone_in_rev-vdW-DF2": {"copies_by_their_bonds": {"O to 3 Rh": 10}}, "known_errors": ["Against 9 binding energies of H, O and small molecules on Ru, Rh and Ir, derived from measurements, the mean absolute error was 0.33 eV (29% of the mean size) in rev-vdW-DF2, 0.49 (43%) in r²SCAN+rVV10, 0.33 (29%) in optB88-vdW and 0.29 (25%) in RPBE. In rev-vdW-DF2, all of them were too strong. RPBE's error is mostly that of NH₃ and two alkanes, which it binds too weakly or not at all. In rev-vdW-DF2, 7 differences between them of over 0.2 eV (0.61 on average) were 25% off, and 100% had the right sign. So rev-vdW-DF2 missed our pass mark (0.2 eV and 25%, with differences under 50% off and 85% right in sign). Trends between faces are barely tested. No measured case had a halogen, a precursor or a large ligand, or was on Mo or a compound.", "That check is of clean faces. Among spectators only two values were checked, water's binding among O on Ru and CO's barrier to burning among O on Rh (with 0.44 of a layer, against the measured 0.5), and the mean absolute error was 0.18 eV (20% of the mean size) in rev-vdW-DF2, 0.33 (37%) in r²SCAN+rVV10, 0.18 (21%) in optB88-vdW and 0.27 (30%) in RPBE. These are too few for a pass.", "A lower arrangement may exist. A fragment that is no step's reactant has seldom had such a start.", "Of 161 random states and tops on covered faces, a search twice as long from another seed found one lower by over 0.1 eV for 29 (18%), by 1.12 eV at most, and only a higher one for 25. It found one for 1 of the 2 that had none.", "In 14 random cases with no spin in the narrower cells, VASP's r²SCAN+rVV10 gave the saddles' heights over their two ends within 0.008 eV of this program's on average (1.0% of their mean size), and 0.04 eV at worst."], "search": "The learned potential PET-MAD relaxed 56 starts, and then 32 changes to the lowest. The starts brought the free molecule down onto the layer or into a hole in it, or took its poses from the clean face, so a lower form may lie behind a barrier. Another learned potential relaxed the lowest again. DFT relaxed 5 of the proposed structures.", "reaction": "H2(g) → H2*", "its_energy_eV": {"covered": {"rev-vdW-DF2": -0.07, "r²SCAN+rVV10": -0.08, "optB88-vdW": -0.1, "RPBE": 0.02, "range": "0.12 eV, of values near zero (0.03 eV without RPBE)", "signs": "too near zero to tell"}, "clean": {"rev-vdW-DF2": -0.47, "r²SCAN+rVV10": -0.65, "optB88-vdW": -0.39, "RPBE": -0.22}}, "rise_from_the_clean_face_eV": {"rev-vdW-DF2": 0.39, "r²SCAN+rVV10": 0.57, "optB88-vdW": 0.29, "RPBE": 0.24, "range": "0.33 eV, 89% of their mean size (0.28 eV without RPBE)", "signs": "agree"}, "entrance": "PET-MAD pressed the molecule through the layer onto the slab and lifted it off in several ways, and DFT relaxed only the highest point of the lowest one or two, with the height of its centre held and springs that keep its bonds from stretching far, which can raise it. A point whose layer then moved by over 0.8 Å is passed over, so the easiest way in may be lower. It lay 2.9 Å from the slab, and at 0.48 eV against the free molecule in rev-vdW-DF2. It was still 1.5 Å above the layer there, so that energy probably comes from bending the molecule or rearranging the layer, which weren't told apart. It may be a real cost of getting ready to bind, or may be the search's.", "in_rev-vdW-DF2": {"bonded": "it lies clear of the slab", "bonded_on_the_clean_face": "H to 1 Rh (×2)", "bonds_to_the_slab_Å": "none, and the nearest contact is 3.49 Å", "own_bonds_Å": {"H1–H2": 0.75}, "bader_charge_e": 0.0, "bader_charges_e": {"H1": 0.0, "H2": -0.0}, "work_function_eV": {"the_layer_alone": 6.58, "with_it": 6.57}, "wavenumbers_cm-1": "67 96 121 177 218 4273", "to_the_nearest_spectators_Å": ["H1–O(l) 3.07", "H2–O(l) 3.10", "H1–O(l) 3.13"], "structure_Å": "H1 0.00 0.00 3.22; H2 -0.65 -0.37 3.21; O(l) 0.92 2.02 1.09; O(l) -2.93 -0.18 1.12; O(l) 2.28 -0.34 1.10"}, "notes": ["H2* is bound differently on the clean face (H to 1 Rh (×2)), so the two faces' values are of unlike states."], "doubts": ["Some of these results are doubtful; see the notes after them."], "notes_on_the_results": {"doubts": ["On PET-MAD 30 of 40 starts of H2* on the clean face broke up, so it may split as it lands. Its state is only the lowest that stayed whole."]}, "run_times": ["a search for a fragment's layers with the learned potential PET-MAD (84 atoms): 712 s on 16 vCPUs (AMD EPYC).", "anneals by molecular dynamics, and relaxations with a learned potential, and not DFT (74 atoms): 93 s on one shared H100.", "relaxations with a learned potential, and not DFT, 2 runs (74 to 76 atoms): 1 to 2 s each on one shared H100.", "rev-vdW-DF2 relaxation of a slab in our DFT code, 9 runs (74 to 76 atoms): 32 to 194 s each on 16 vCPUs (AMD EPYC, Intel Xeon).", "rev-vdW-DF2 single point on a slab in our DFT code, with a search for lower electronic states, 4 runs (74 to 76 atoms): 22 to 296 s each on 16 vCPUs (AMD EPYC).", "a search for a fragment's poses with the learned potential PET-MAD (66 atoms): 152 s on 16 vCPUs (AMD EPYC).", "a search for a fragment's poses among spectators with the learned potential PET-MAD (76 atoms): 164 s on 16 vCPUs (AMD EPYC).", "r²SCAN+rVV10 single point on a slab in our DFT code, with a search for lower electronic states, 3 runs (74 to 76 atoms): 106 to 490 s each on 16 vCPUs (AMD EPYC, Intel Xeon).", "optB88-vdW single point on a slab in our DFT code, with a search for lower electronic states, 3 runs (74 to 76 atoms): 39 to 92 s each on 16 vCPUs (AMD EPYC, Intel Xeon).", "RPBE single point on a slab in our DFT code, with a search for lower electronic states, 3 runs (74 to 76 atoms): 33 to 128 s each on 16 vCPUs (AMD EPYC, Intel Xeon).", "rev-vdW-DF2 force constants of an adsorbate by finite differences in our DFT code (76 atoms): 214 s on 16 vCPUs (AMD EPYC).", "rev-vdW-DF2 relaxation with a molecule's height held in our DFT code, with the learned potential PET-MAD choosing the steps, 2 runs (76 atoms): 68 to 143 s each on 16 vCPUs (AMD EPYC, Intel Xeon)."]}